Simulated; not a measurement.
{"title": "Infrared bands of the groups that end fluorinated anatase TiO₂(101), with 5.2 terminal F and 5.2 bridging F per nm²", "sort": "a face's ending", "surface": "fluorinated anatase TiO₂(101), with 5.2 terminal F and 5.2 bridging F per nm²", "series": [{"series": "faces that are ended with F", "what_changes": "the surface", "here": "fluorinated anatase TiO₂(101), with 5.2 terminal F and 5.2 bridging F per nm²"}], "method": {"structures": "The slab was cut from the bulk crystal, with 4 corrugated layers, of which the lowest is held. Some of the top layer's O were each exchanged for two F, at places that were sought with the learned potential PET-MAD and ranked in r²SCAN+rVV10. Its back has the same ending, which is held too. r²SCAN+rVV10 in our DFT code relaxed the slab. The periodic cell is 11.33 by 10.25 Å at 90°, with about 10 Å of vacuum along z. For this record each method relaxed all but the 42 held atoms again, in that same cell, by our quasi-Newton optimiser on VASP's forces, to 0.015 eV/Å unless a doubt says otherwise.", "dft": "Plane-wave PAW DFT in VASP 6.6.1, with a cutoff of 520 eV, the Γ point alone, Gaussian smearing of 0.01 eV, a dipole correction, and no spin unless a note says so. A value is r²SCAN+rVV10's unless it names another method.", "vibrations": "Each method's force constants are from central differences of its forces, at ±0.03 Å, or ±0.015 Å for an H on C, N, O, F or another H. Only the atoms whose positions are listed move: the top's ending groups, and usually the atoms that hold them. The others are held in place, and atoms that a translation of the slab relates share their constants.", "bands": "A band gathers nearby modes with one assignment, and gives their summed intensity and their mean wavenumber, weighted by the intensities of r²SCAN+rVV10's modes. Another method's modes, and those with every moving H replaced by D, are matched by overlap, and left out where that is poor. Modes under 300 cm⁻¹ aren't given, nor the slab's own, nor most that are dark because like groups move out of phase. A band's coupling is the kinetic energy that the held neighbours would have as free masses, as a share of its own. It's stated from 4%, where the band is less sure, and the band is left out from 8%, or from 30% for a ligand's own motion. Some that are given still lie among the slab's own phonons, and would mix with them.", "assignments": "Our code makes the assignments, by each bond's share of the potential energy and the bends' kinetic energies. Shares are rough for bends, and for bonds in a ring or a bridge, so a name with a share under half is unsure too. “On” lists a group's bonded neighbours, and a dash says nothing of a bond's order. Symmetric and antisymmetric compare a bridge's bonds to like atoms, and otherwise the like bonds of the atom that is named first. A force constant is the Cartesian one between the bond's two atoms, along the bond, and not a valence one.", "intensities": "An intensity is the usual double-harmonic one, per mole of cells, for only the named directions of the field. The normal one is from the slope of the whole cell's dipole, so it includes the slab's screening, and is that for a field in the vacuum. The in-plane one sums both directions, from PBEsol's Born charges by perturbation theory, with no dipole correction. These are rough on so few k-points, and what their sum misses zero by is taken off the slab's own heavy atoms."}, "known_errors": ["Against 27 measured bands of groups on oxides and nitrides, mostly as powders or films, r²SCAN+rVV10's wavenumbers (with anharmonicity for stretches of H, and otherwise harmonic) are a median 1.5% off, or 27 cm⁻¹, with 11 too high. 25 are within 6%, and the worst is 9% off. Of 24 differences of 20 cm⁻¹ or more between like bands, 19 have the right sign, and their median error is 60%. 2 more measured bands couldn't be matched with a calculated one. 1 hadn't finished, and couldn't turn the verdict. That missed our marks, which were a median of 2.5%, nine in ten within 6%, four signs in five, and differences to 50%.", "Intensities weren't checked on surfaces. In 21 measured bands of 8 small gases, r²SCAN+rVV10's are a median 18% off, and lie between 0.7 and 1.6 times the measured ones, which are themselves unsure by 10 to 20%.", "On 10 structures, letting one more shell of atoms move moved the bands above 1200 cm⁻¹ by a median of under 0.1% (at most 0.9%), and moved or split the lower ones by a median 0.7% (at most 7.4%). The former's intensities of over 10 km/mol changed by a median of under 1% (at most 87%).", "On 10 structures, a cutoff of 800 eV with finer grids (or on a metal a finer k-mesh and semicore shells) moved the bands above 1200 cm⁻¹ by a median 0.4% (at most 0.9%), and moved or split the lower ones by a median 0.2% (at most 2.1%). The former's intensities of over 10 km/mol changed by a median 3% (at most 25%).", "Wavenumbers are unscaled, and are for this one structure at rest, with its periodic images moving in phase. Overtones, Fermi resonances, line widths, temperature, other conformers and sites, and coupling to groups that are held are all left out."], "doubts": ["Some of these results are doubtful; see the notes after them."], "on_this_surface": {"moving_atoms": "Ti₁₂F₁₂", "modes_given": "1 of 72", "bands": [{"assignment": "Ti–F stretch of F on Ti", "at": "F151 F152 F153 F154 F155 F156", "modes": 1, "harmonic_per_cm": {"r²SCAN+rVV10": 790, "rev-vdW-DF2": 759, "PBEsol": 773}, "normal_intensity_km_per_mol": {"r²SCAN+rVV10": 450, "rev-vdW-DF2": 390, "PBEsol": 390}, "in_plane_intensity_km_per_mol": {"PBEsol": 110}, "bond_Å": {"r²SCAN+rVV10": 1.744, "rev-vdW-DF2": 1.755, "PBEsol": 1.745}, "force_constant_eV_per_Å2": 25.8}], "strongest_left_out_for_their_coupling": ["antisymmetric Ti–F stretch of F on two Ti", "symmetric Ti–F stretch of F on two Ti"], "agreement": "rev-vdW-DF2's wavenumbers lie a mean 3.9% below r²SCAN+rVV10's. PBEsol's wavenumbers lie a mean 2.2% below r²SCAN+rVV10's.", "positions_Å": "Ti121 5.66 4.03 17.01; Ti122 1.88 -6.21 17.01; Ti123 -1.89 -16.46 17.01; Ti124 -3.78 -21.59 17.01; Ti125 -0.01 -11.34 17.01; Ti126 3.77 -1.09 17.01; Ti139 5.66 1.03 18.08; Ti140 3.77 -4.09 18.08; Ti141 -0.01 -14.34 18.08; Ti142 1.88 -9.21 18.08; Ti143 -1.89 -19.46 18.08; Ti144 -3.78 -24.59 18.08; F145 -0.01 -12.43 18.66; F146 1.88 -7.31 18.66; F147 3.77 -2.19 18.66; F148 5.66 2.94 18.66; F149 -1.89 -17.56 18.66; F150 -3.78 -22.68 18.66; F151 5.66 0.61 19.77; F152 3.77 -4.51 19.77; F153 -0.01 -14.76 19.77; F154 -1.89 -19.88 19.77; F155 1.88 -9.63 19.77; F156 -3.78 -25.00 19.77"}, "notes_on_the_results": {"doubts": ["r²SCAN+rVV10's force constants on this surface are noisy, as two that should be equal differ by 1.2 eV/Å²."]}, "run_times": ["r²SCAN+rVV10 relaxation in VASP, after a rough warm-up in PBEsol (156 atoms): 3,712 s on 32 vCPUs (Intel Xeon).", "r²SCAN+rVV10 force constants and dipole derivatives by finite differences in VASP, after a rough warm-up in PBEsol, 3 runs (156 atoms): 4,637 to 11,896 s each on 32 vCPUs (AMD EPYC, Intel Xeon).", "rev-vdW-DF2 relaxation in VASP, after a rough warm-up in PBEsol (156 atoms): 10,436 s on 32 vCPUs (AMD EPYC).", "rev-vdW-DF2 force constants and dipole derivatives by finite differences in VASP, after a rough warm-up in PBEsol, 3 runs (156 atoms): 2,143 to 4,346 s each on 32 vCPUs (AMD EPYC, Intel Xeon).", "PBEsol relaxation in VASP, after a rough warm-up in PBEsol (156 atoms): 3,129 s on 32 vCPUs (Intel Xeon).", "PBEsol force constants and dipole derivatives by finite differences in VASP, after a rough warm-up in PBEsol, 3 runs (156 atoms): 1,349 to 2,955 s each on 32 vCPUs (AMD EPYC, Intel Xeon).", "PBEsol Born charges by perturbation theory in VASP, after a rough warm-up in PBEsol (156 atoms): 4,684 s on 32 vCPUs (AMD EPYC)."]}